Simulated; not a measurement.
{"formula": "Na2HPO4", "space_group": "P2_1", "property": "electric field gradients and quadrupole couplings", "method": {"name": "r²SCAN", "program": "dft", "known_error": "In our tests on 74 crystals, 83 quadrupole couplings of various elements lay typically 10% from the measured ones, and within 25% four times in five, though small ones can be far off."}, "notes": ["The gradients are for atoms at rest. Vzz is the tensor's principal value of largest size. A coupling is the size of eQVzz/h, for the isotope's tabulated quadrupole moment Q (Stone, IAEA, INDC(NDS)-0833, 2021). A site's number counts its element's sites in the structure's order.", "Our tests had no ²H. Where water or a CH₃, NH₃ or NH₄ group turns, a measured coupling is an average, and can be far smaller.", "The remaining notes are on the crystal's structure and ground state.", "The gap in r²SCAN is typically 20 to 30% too narrow, by our tests."], "caution": "Some of these results are doubtful; see the notes after them.", "values": {"sites": {"Na1": {"Vzz_1e21_V_per_m2": -0.58, "asymmetry": 0.7, "Vzz_axis": "towards a neighbouring O", "isotope": "23Na", "quadrupole_coupling_size_MHz": 1.45, "highest_NQR_line_MHz": 0.784}, "Na2": {"Vzz_1e21_V_per_m2": 1.81, "asymmetry": 0.15, "Vzz_axis": "at 74° to its shortest bond (to O)", "isotope": "23Na", "quadrupole_coupling_size_MHz": 4.54, "highest_NQR_line_MHz": 2.28}, "H": {"Vzz_1e21_V_per_m2": 1.95, "asymmetry": 0.19, "isotope": "2H", "quadrupole_coupling_size_MHz": 0.135, "highest_NQR_line_MHz": 0.108}, "P": {"Vzz_1e21_V_per_m2": 4.93, "asymmetry": 0.49}, "O1": {"Vzz_1e21_V_per_m2": 8.26, "asymmetry": 0.27, "isotope": "17O", "quadrupole_coupling_size_MHz": 5.11, "highest_NQR_line_MHz": 1.51}, "O2": {"Vzz_1e21_V_per_m2": 10.6, "asymmetry": 0.91, "isotope": "17O", "quadrupole_coupling_size_MHz": 6.54, "highest_NQR_line_MHz": 1.76}, "O3": {"Vzz_1e21_V_per_m2": 8.09, "asymmetry": 0.14, "isotope": "17O", "quadrupole_coupling_size_MHz": 5.0, "highest_NQR_line_MHz": 1.5}, "O4": {"Vzz_1e21_V_per_m2": 7.96, "asymmetry": 0.23, "isotope": "17O", "quadrupole_coupling_size_MHz": 4.93, "highest_NQR_line_MHz": 1.46}}}, "structure": {"cell": {"a": 5.407, "b": 6.828, "c": 5.448, "beta": 116.16}, "sites": [["Na", "2a", 0.0026, 0, 0.4919], ["Na", "2a", 0.3893, 0.2496, 0.2799], ["H", "2a", 0.0383, 0.5204, 0.0364], ["P", "2a", 0.3381, 0.7616, 0.1175], ["O", "2a", 0.2141, 0.9379, 0.2012], ["O", "2a", 0.214, 0.5689, 0.1985], ["O", "2a", 0.2378, 0.7542, 0.8096], ["O", "2a", 0.3531, 0.2506, 0.7106]], "relaxed_in": "r²SCAN", "starting_structure": "a calculated one from the Alexandria database"}, "ground_state": {"method": "r²SCAN", "program": "dft", "energy_above_hull_meV_per_atom": 0, "magnetic_order": "none"}, "notes_on_the_results": {"notes": ["Where the asymmetry is near 1, Vzz's sign and axis say little."]}, "run_times": {"this_property": ["r²SCAN single point with electric field gradients (16 atoms, 240 k-points): 12 s on 16 vCPUs (Intel Xeon)."]}}